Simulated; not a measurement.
{"title": "F₂ breaking the Si–Si back bond of (*Si)(*SiH)₂SiH, on Si(110), with one H on each top Si atom", "sort": "cleavage of a back bond", "process": "chemical etching, by neutral molecules or atoms in a vacuum, with no ions, light or solvent", "equation": "(*Si)(*SiH)₂SiH + F₂(g) → (*SiH)₂SiHF + *SiF", "notation": "A star marks an atom that is bound to the rest of the solid, a dot a dangling bond, and (g) one molecule or atom in the gas.", "surface": "Si(110), with one H on each top Si atom.", "molecules": ["F₂, fluorine"], "series": [{"series": "A molecule breaks one of a surface atom's bonds (the proton's relay: none; the surface: Si(110), with one H on each top Si atom; the site: 1; the bond: to *Si (a back bond); the atom's end groups: H; the atom's bonds to the solid: 3)", "what_changes": "the etchant", "here": "F₂"}, {"series": "A molecule breaks one of a surface atom's bonds (the etchant: F₂; the proton's relay: none; the surface: Si(110), with one H on each top Si atom; the site: 1; the atom's end groups: H; the atom's bonds to the solid: 3; the kind of bond: one to the solid)", "what_changes": "the bond", "here": "to *Si (a back bond)"}, {"series": "A molecule breaks one of a surface atom's bonds (the etchant: F₂; the proton's relay: none; the surface: Si(110), with one H on each top Si atom; the site: 1; the bond: to *Si (a back bond); the atom's bonds to the solid: 3)", "what_changes": "the atom's end groups", "here": "H"}, {"series": "A molecule breaks one of a surface atom's bonds (the etchant: F₂; the proton's relay: none; the atom's end groups: H; the atom's bonds to the solid: 3; the kind of bond: one to the solid)", "what_changes": "the surface and its site, and where an atom has unlike bonds the one that breaks", "here": "Si(110), with one H on each top Si atom; site 1; (*Si)(*SiH)₂SiH; bond to *Si (a back bond)"}], "method": {"slab": "The slab was cut from the bulk crystal, with 5 atomic layers and an H-capped back. The lowest layer and its H are held. For this record DFT relaxed all but the 24 held atoms of the slab's 84 (Si₆₀H₂₄), in a periodic cell of 11.53 by 10.87 Å at 90° (1.25 nm²) that is 25 Å high. The cell's sides and the held atoms' places were set beforehand, with our DFT code, another plane-wave PAW code.", "dft": "Plane-wave PAW DFT in VASP 6.6.1, with a cutoff of 500 eV, a 2×2 mesh of k-points shifted from Γ by 0.5 and 0.5 of a step, Gaussian smearing of 0.01 eV and a dipole correction. Each gas is one molecule in a box, at the same cutoff. The PAW datasets are VASP's F_GW_new, H_GW and Si, whose projectors are applied in real space on slabs. Structures were converged on r²SCAN+rVV10's own forces, to 0.03 eV/Å unless a doubt says otherwise, by our optimiser, in which a learned potential only chooses the next point. Each energy is then a single point from a fresh start, with its total moment held at a whole number. Where a closed shell on a slab had orbitals that polarise easily, or a narrow gap, a start with opposed moments was tried too, and a triplet if that won, if the gap was narrow or, in r²SCAN+rVV10, if one atom had filled and empty levels close together. A molecule with a small gap was tried at other total moments. Other methods began from r²SCAN+rVV10's moments, and on a slab kept an open shell's total. The lowest state is given, and that search can miss a lower one. The values in HSE06-D3(BJ), rev-vdW-DF2 and RPBE are such single points on r²SCAN+rVV10's structures, and not those methods' own minima or saddles. RPBE has no dispersion term, so can put a state that dispersion binds, as it does a large adsorbed molecule, far too high. Short launches in RPBE start each run, seed its spins, and print the charges of r²SCAN+rVV10's orbitals, which they then hold still. Their energies and forces, of which VASP can warn, aren't used. HSE06's exact exchange is on VASP's coarser grid (PRECFOCK = Fast), which by an estimate puts about 1% of such cases off by 0.02 to 0.05 eV, or over 10% of a small value.", "search": "Paths were searched with the potential PET-MAD (PET-MAD-S 1.6, learned from r²SCAN without spin), with D3(BJ) added. From 1 choice of reacting atoms it relaxed 80 poses with the bonds half made, tried to climb from 16 of them to saddles, and drove the bonds from 26 other starts, and found 0 paths. A path, or another reaction altogether, may exist. Beside those counts, a second search from 40 new starts, with another learned potential, offered DFT no further path. Paths that begin after some other reaction were refused. That was so for 18 of the first search's tries, so another reaction may come first. Products with no other broken bond were also sought from every side of the bond. A further try sought open lines along which to lead the etchant to the bond, but none looked promising in PET-MAD, so DFT followed none.", "zero_point_terms": "They are harmonic, from the vibrations of 12 atoms at and around the reacting bonds, with all the others held. DFT's are from central differences of 0.03 Å, which soften the turning of an X–H, so that a free H₂'s or HF's reads up to about 200i cm⁻¹. "}, "known_errors": ["Where 17 saddles from the same search were set against experiments, mostly for small molecules on silicon and metals, r²SCAN+rVV10's energy from the gas was off by 0.38 eV on average (70% of their mean size), and too low in 16. Against seven measured activation energies of eliminations from silanes, halodisilanes and germanes in the gas, r²SCAN+rVV10 with zero-point terms was off by 0.18 eV on average (8%), and missed our mark on the changes between like reactions (0.28 eV off, or about 100% of their mean size). On those molecules ωB97M-V (7%) and CCSD(T) (5%) met our marks. The highest step of one atom's removal didn't predict the measured activation energies of eight whole etches of Si and SiO₂, and missed our mark. Three of those, all by halogens or their atoms, had a stage for which no path to a stable product was found, and the other five were off by 0.8 eV on average (about 80%). These checks, and any counts of repeated searches, are from calculations in our DFT code, another code. The quickest 26 of 28 steps that were searched afresh in both codes had the same sort of outcome, though in one a search found only a part of the path. Their r²SCAN+rVV10 barriers and other energies differed by a mean 0.018 eV (under 2%), and by at most 0.05 eV but for two reaction energies (0.13 and 0.28 eV), whose searches probably found different products. The other 2 weren't compared.", "In a random 44 steps with a whole barrier, a harder search from another seed moved that by a mean 0.04 eV (3%), and lowered no highest saddle by over 0.05 eV, but in two it found only a barrier 0.3 or 0.5 eV (5 or 48%) higher. Of eight with a partial or stray path, it lowered one by 1.05 eV (75% of those barriers' mean). Of 11 with no barrier, it gave a saddle in one. ", "Energies are electronic ones, extrapolated to no smearing, with no zero-point, thermal or entropy terms and no spin–orbit coupling. They hold for this slab and coverage, and the slab's size wasn't varied for this case."], "doubts": ["In this step both of the molecule's halves form new bonds. A step in which one atom is taken and the rest escapes as a radical wasn't searched, and may be easier."], "reacting_bonds": {"mechanism_searched": "The reacting Si atom gains F, and the Si atom from which it parts gains F.", "where_the_product's_search_began": "directly", "bonds_to_form": ["Si49–F85", "Si46–F86"], "bonds_to_break": ["F85–F86", "Si49–Si46"]}, "outcome": "No path for this step was found, so the barrier is unknown. The search ended thus: “The search with the potential found no path.” The product is the lowest that a separate search with the potential found, relaxed by DFT.", "values": [{"quantity": "barrier", "definition": "No path was found.", "eV": null}, {"quantity": "reaction energy", "definition": "The energy of the surface after the step less that of the reactants apart. It's negative where the step releases energy. In the surface after the step F86 lies 2.0 Å under Si49, where it may not get directly from the gas.", "eV": {"r²SCAN+rVV10": -7.2, "HSE06-D3(BJ)": -6.91, "rev-vdW-DF2": -6.85, "RPBE": -6.41}, "agreement": "The slab's 3 methods with dispersion agree on the sign, and span 0.35 eV, or 5% of r²SCAN+rVV10's value. RPBE, without dispersion, has the same sign as r²SCAN+rVV10.", "zero_point_term_to_add_eV": {"r²SCAN+rVV10": 0.08}}], "states": {"about": "All of these are r²SCAN+rVV10's, unless a key names another method. An atom's number is its place in the cell, and a bonded neighbour is any atom within about 1.3 times the sum of the covalent radii, which at a saddle can be a mere contact. Energies count from the surface before the step, with any arriving gas far away. Stiff vibrations are the harmonic ones above 1300 cm⁻¹, of the atoms around the reacting bonds alone. A slab's gap and edges are those of the whole thin slab at its k-points, surface states and underside included, so they aren't the material's own. Those points omit Γ, so they can overstate even the slab's gap, and serve only to compare states. Where a molecule has no bound empty level, its LUMO is a state of its box. The dipole is the whole cell's, and is positive where its positive end is on top. Bader's charges are left out where their basins were doubtful, and on a slab with covalent bonds between like atoms, where their signs can mislead. Hirshfeld's are on another scale, and are usually several times smaller. ", "in_order": [{"state": "the surface before the step", "is": "a minimum", "lengths_Å": {"Si49–Si46": 2.35}, "stiff_vibrations_per_cm": [2145, 2145, 2150], "bonded_neighbours_Å": {"Si46": "Si49 2.35, Si28 2.35, Si37 2.35, Si39 2.35", "Si49": "H73 1.49, Si56 2.34, Si58 2.34, Si46 2.35"}, "hirshfeld_charges_e": {"Si46": 0.0, "Si49": 0.07}, "gap_eV": {"r²SCAN+rVV10": 2.07, "HSE06-D3(BJ)": 2.51}, "band_edges_from_the_vacuum_eV": {"r²SCAN+rVV10": {"highest_filled": -5.31, "lowest_empty": -3.23}, "HSE06-D3(BJ)": {"highest_filled": -5.54, "lowest_empty": -3.03}}, "dipole_e_Å": 0.0}, {"state": "the arriving gas", "is": "a molecule of F₂", "lengths_Å": {"F85–F86": 1.4}, "bonded_neighbours_Å": {"F85": "F86 1.40", "F86": "F85 1.40"}, "hirshfeld_charges_e": {"F85": 0.0, "F86": 0.0}, "homo_lumo_gap_eV": {"r²SCAN+rVV10": 4.66, "HSE06-D3(BJ)": 7.13}}, {"state": "the surface after the step", "is": "a minimum", "energy_eV": -7.2, "lengths_Å": {"Si49–F85": 1.61, "Si46–F86": 1.63, "F85–F86": 2.63, "Si49–Si46": 4.26}, "stiff_vibrations_per_cm": [2138, 2140, 2163], "bonded_neighbours_Å": {"Si46": "F86 1.63, Si28 2.34, Si37 2.34, Si39 2.34", "Si49": "H73 1.49, F85 1.61, Si58 2.37, Si56 2.38", "F85": "Si49 1.61", "F86": "Si46 1.63"}, "hirshfeld_charges_e": {"Si46": 0.16, "Si49": 0.26, "F85": -0.2, "F86": -0.15}, "gap_eV": {"r²SCAN+rVV10": 2.08, "HSE06-D3(BJ)": 2.52}, "band_edges_from_the_vacuum_eV": {"r²SCAN+rVV10": {"highest_filled": -5.55, "lowest_empty": -3.47}, "HSE06-D3(BJ)": {"highest_filled": -5.8, "lowest_empty": -3.28}}, "dipole_e_Å": -0.17}]}, "structures": {"about": "Positions in Å of the reacting groups and the atoms that hold them, with the vacuum along +z. The minima and saddles are r²SCAN+rVV10's. The slab is periodic in its plane, so two bonded atoms may be printed a cell apart.", "the surface before the step": "Si28 5.77 4.08 11.04; Si37 3.84 1.36 12.96; Si39 7.69 1.36 12.96; Si46 5.77 2.72 12.96; Si49 5.77 4.09 14.87; Si56 3.84 5.43 14.87; Si58 7.69 5.43 14.87; H73 5.77 3.21 16.08", "the surface after the step": "Si28 5.76 4.08 11.00; Si37 3.82 1.32 12.94; Si39 7.71 1.32 12.94; Si46 5.77 2.61 12.82; Si49 5.77 5.22 16.18; Si56 3.73 5.69 15.06; Si58 7.80 5.69 15.06; H73 5.77 6.11 17.38; F85 5.77 3.72 16.78; F86 5.77 3.55 14.16"}, "run_times": ["search for the step's paths with the learned potential PET-MAD and D3(BJ), 2 runs (86 atoms): 629 to 4,070 s each on 16 vCPUs (AMD EPYC).", "starts for a second search with the learned potential PET-MAD and D3(BJ), 2 runs (86 atoms): 318 to 361 s each on 8 vCPUs (AMD EPYC).", "searches for saddles and their ends with a learned potential, and not DFT, 2 runs (86 atoms): 39 to 88 s each on one shared H100.", "search for the lowest product with the learned potential PET-MAD and D3(BJ) (86 atoms): 259 s on 16 vCPUs (AMD EPYC).", "single points of a molecule or a capped cluster in HSE06-D3(BJ), ωB97M-V, r²SCAN+rVV10, in a triple-zeta basis, in PySCF, 3 runs (2 to 25 atoms): 13 to 441 s each on 8 vCPUs (AMD EPYC).", "CCSD(T) of a molecule or a capped cluster in a triple-zeta basis, with MP2 in a quadruple-zeta one, in PySCF, 2 runs (23 to 25 atoms): 531 to 1,342 s each on 16 vCPUs (AMD EPYC).", "CCSD(T) of a molecule or a capped cluster in a triple-zeta basis, with MP2 in a quadruple-zeta one, in PySCF (2 atoms): 7 s on 8 vCPUs (AMD EPYC).", "search for open lines to the bond with the learned potential PET-MAD and D3(BJ) (86 atoms): 533 s on 16 vCPUs (AMD EPYC).", "search for an intact product with the learned potential PET-MAD and D3(BJ) (86 atoms): 371 s on 16 vCPUs (AMD EPYC)."]}